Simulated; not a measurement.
{"formula": "Sr3LaZnRuO8", "space_group": "Amm2", "property": "lattice thermal conductivity", "of": {"temperature_K": 300}, "method": {"name": "harmonic phonons by finite displacements in r²SCAN", "program": "Our DFT code for the forces and phonopy 4.13 for the interpolation, with our own scripts for the force constants and sums", "known_error": "In our tests of r²SCAN, 11 of 136 crystals with a measured structure had an imaginary mode, and in 7 crystals whose lowest mode was at 20i to 73i cm⁻¹, VASP's lay within 9 cm⁻¹ of it."}, "notes": ["Its magnetic state has less symmetry than its space group, as has any distortion that comes with it, which can split modes, and where it makes two kinds of one named point, the softer is listed.", "Wavevectors q are in the reciprocal axes of the conventional cell.", "The remaining notes are on the crystal's structure and ground state.", "r²SCAN can choose the wrong magnetic order, or give one to a crystal that really has none."], "caution": "Some of these results are doubtful; see the notes after them.", "values": {"conductivity_W_per_m_K": null}, "structure": {"cell": {"a": 5.56, "b": 5.541, "c": 12.577}, "sites": [["Sr", "2a", 0, 0, 0], ["Sr", "2a", 0, 0, 0.2842], ["Sr", "2b", 0.5, 0, 0.4975], ["La", "2b", 0.5, 0, 0.7844], ["Zn", "2b", 0.5, 0, 0.1411], ["Ru", "2a", 0, 0, 0.6394], ["O", "2a", 0, 0, 0.4828], ["O", "2a", 0, 0, 0.8019], ["O", "2b", 0.5, 0, 0.3087], ["O", "2b", 0.5, 0, 0.9638], ["O", "8f", 0.2454, 0.2427, 0.643]], "relaxed_in": "r²SCAN", "starting_structure": "a calculated one from the Materials Project"}, "ground_state": {"method": "r²SCAN", "program": "our DFT code", "energy_above_hull_meV_per_atom": 0, "magnetic_order": "antiferromagnetic"}, "notes_on_the_results": {"notes": ["No conductivity was calculated, since the Boltzmann equation needs every phonon to be real.", "There are imaginary modes at 4 of the 8 wavevectors that were calculated. The lowest calculated mode is 111i cm⁻¹ at the zone-boundary point q = (0, 0, 1). It has 66% of its kinetic energy on O and 33% on La, and moves the atoms mostly along b. O moves furthest. So the crystal would distort at 0 K, unless zero-point motion prevents it. Heat can make such a structure stable, which harmonic phonons can't show.", "The remaining notes are on the crystal's structure and ground state.", "Without a U, the gap in r²SCAN of a compound with moments on an open d shell can be several times too narrow.", "The ground state leaves out spin–orbit coupling, which is strong on Ru, and can change or remove the moments, and with them the order and any gap."]}, "run_times": {"this_property": ["Our DFT code, r²SCAN single point, 215 runs (spin-polarised): from 28 s (28 atoms, 64 k-points) to 75 s (56 atoms, 32 k-points) on 16 vCPUs, summing to 2.8 h.", "Our DFT code, PBEsol+U single point (28 atoms, 24 k-points, spin-polarised): 35 s on 4 vCPUs (AMD EPYC).", "Our DFT code, PBEsol+U single point (28 atoms, 120 k-points, spin-polarised): 43 s on 16 vCPUs (AMD EPYC).", "Our DFT code, PBEsol+U relaxation (28 atoms, 24 k-points, spin-polarised, 7 steps): 19 s on 16 vCPUs (AMD EPYC).", "Our DFT code, PBEsol+U single point with band energies, 2 runs (28 atoms, 120 k-points, spin-polarised): 47 s (bands at 34 k-points) and 56 s (bands at 63 k-points) on 16 vCPUs (AMD EPYC).", "Our DFT code, PBEsol+U DFPT permittivity and Born charges with their ground state (28 atoms, 60 k-points, further k-points of its own for the field's response, spin-polarised): 2.3 min on 16 vCPUs (Intel Xeon).", "phonopy, phonon spectrum and thermal properties from given force constants (14 atoms): 9 s on 4 vCPUs (Intel Xeon).", "phonopy, phonon density of states from given force constants (14 atoms): 4 s on 4 vCPUs (Intel Xeon).", "Together these used 46 vCPU-hours."]}}